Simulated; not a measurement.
{"material": "amorphous Al₀.₇Ca₀.₃O₁.₃₅ on 4H-SiC", "family": "amorphous insulators on GaN and silicon carbide", "design": {"channel": "4H-SiC", "host": "Al", "guest": "Ca", "share": 0.3, "nitrogen": 0}, "what": "one periodic stack of amorphous Al₀.₇Ca₀.₃O₁.₃₅ and 4H-SiC(0001), with two interfaces", "formula": "Al34Ca14C120H24O77Si120", "method": "Quenched from the melt with the learned potential PET-MAD, and partly relaxed in r²SCAN with the channel's inner planes held. The barriers use this stack's line-up, HSE06 edges for the channel, and dielectric-dependent PBE0 edges for the vibrating glass. The channel is two mirrored halves, whose backs are capped with hydrogen and face each other across a gap.", "check_against_measurements": {"summary": "Barriers for holes were compared with 18 photoemission values from three groups, mostly of simple oxides on GaN. A change of insulator within one group's values was 0.63 eV off, against 1.03 eV for predicting no change, but among the metal oxides alone it was hardly better than predicting no change. Barriers for electrons failed the same check (1.6 eV off, no better than no change), and oxynitrides, the interface's own dipole and the other properties are unchecked.", "properties": {"barrier for holes": {"bar": "missed, with an error in a change of 0.63 eV, where 0.5 was allowed and predicting no change gives 1.03", "least_change_taken_as_resolved": "0.65 eV"}}, "failed": {"barrier for electrons": "an error in a change of 1.63 eV, against a bar of 0.50 and 1.60 for predicting no change"}}, "known_limit": "Against 12 measured cases on GaN and SiC, ten of this method's conduction edges were within about 0.8 eV, as often high as low. MgO's was about 3 eV too low, and that of an oxide of Al and Ti 1.5 eV too high. So a change in the barrier for electrons between insulators was no better than predicting none.", "caveats": ["By our own rule, a cell is partly crystallised if its cations' strongest Bragg peak is over half a perfect crystal's. Glassy ones have 0.15 to 0.4 of it, and some lie between.", "The hybrid's gaps of these glasses can miss those of real films by about 2 eV either way. Silica's is 9.9 eV against a measured 8.9 (Afanas'ev and Stesmans, 2000), and MgO's barriers on GaN are 2.3 eV for holes and 0.1 for electrons, against a measured 1.2 and 2.8 (Supardan and colleagues, 2019)."], "against_photoemission": "This very pair wasn't compared. In the check's Al₂O₃ on 4H-SiC, the insulator's conduction edge over the channel's valence edge is 0.82 eV below one group's measured value, and the barrier for holes is 0.71 eV above one group's measured value. This design may miss by another amount.", "quench_ps": 13.8, "partly_crystallised": false, "strongest_bragg_peak_of_the_cations": 0.184, "barriers_ev": {"electrons": 0.753, "holes": 2.98}, "r2scan_gap_at_one_k_point_ev": 3.069, "largest_force_left_ev_angstrom": 0.072, "structure_from_learned_potential": {"lattice_angstrom": [[9.228, 5.328, 0.0], [-9.228, 5.328, 0.0], [0.0, 0.0, 46.953]], "sites_fractional": [["Si", 0.0058, 0.5044, 0.5852], ["Si", 0.1706, 0.8343, 0.5849], ["Si", 0.0042, 0.0028, 0.5831], ["Si", 0.1715, 0.3387, 0.5842], ["Si", 0.3372, 0.6717, 0.5825], ["Si", 0.3318, 0.1669, 0.5828], ["Si", 0.505, 0.5083, 0.5827], ["Si", 0.672, 0.8419, 0.5814], ["Si", 0.499, 0.0059, 0.584], ["Si", 0.6652, 0.3336, 0.5867], ["Si", 0.8391, 0.6699, 0.584], ["Si", 0.8362, 0.1733, 0.5827], ["C", 0.169, 0.6683, 0.57], ["C", 0.3339, 0.0016, 0.5696], ["C", 0.1668, 0.1707, 0.5701], ["C", 0.3373, 0.5041, 0.5698], ["C", 0.5036, 0.8396, 0.5706], ["C", 0.5027, 0.3381, 0.5712], ["C", 0.6724, 0.6734, 0.57], ["C", 0.8377, 0.0055, 0.5696], ["C", 0.6674, 0.1711, 0.5708], ["C", 0.835, 0.5001, 0.5725], ["C", 0.0033, 0.8356, 0.5706], ["C", 0.0044, 0.3385, 0.5706], ["Si", 0.1665, 0.6667, 0.5302], ["Si", 0.3332, 0.9998, 0.53], ["Si", 0.1664, 0.1674, 0.53], ["Si", 0.3335, 0.5001, 0.5298], ["Si", 0.5003, 0.8346, 0.5299], ["Si", 0.5009, 0.334, 0.5305], ["Si", 0.6679, 0.6678, 0.5297], ["Si", 0.8342, 0.0009, 0.5295], ["Si", 0.6664, 0.1679, 0.5304], ["Si", 0.8335, 0.4994, 0.531], ["Si", 0.0007, 0.8336, 0.5303], ["Si", 0.001, 0.3346, 0.5303], ["C", 0.1667, 0.5, 0.5167], ["C", 0.3333, 0.8333, 0.5167], ["C", 0.1667, 1.0, 0.5167], ["C", 0.3333, 0.3333, 0.5167], ["C", 0.5, 0.6667, 0.5167], ["C", 0.5, 0.1667, 0.5167], ["C", 0.6667, 0.5, 0.5167], ["C", 0.8333, 0.8333, 0.5167], ["C", 0.6667, 1.0, 0.5167], ["C", 0.8333, 0.3333, 0.5167], ["C", 0.0, 0.6667, 0.5167], ["C", 0.0, 0.1667, 0.5167], ["Si", 0.1667, 0.5, 0.4764], ["Si", 0.3333, 0.8333, 0.4764], ["Si", 0.1667, 1.0, 0.4764], ["Si", 0.3333, 0.3333, 0.4764], ["Si", 0.5, 0.6667, 0.4764], ["Si", 0.5, 0.1667, 0.4764], ["Si", 0.6667, 0.5, 0.4764], ["Si", 0.8333, 0.8333, 0.4764], ["Si", 0.6667, 1.0, 0.4764], ["Si", 0.8333, 0.3333, 0.4764], ["Si", 0.0, 0.6667, 0.4764], ["Si", 0.0, 0.1667, 0.4764], ["C", 0.1667, 0.6667, 0.463], ["C", 0.3333, 0.0, 0.463], ["C", 0.1667, 0.1667, 0.463], ["C", 0.3333, 0.5, 0.463], ["C", 0.5, 0.8333, 0.463], ["C", 0.5, 0.3333, 0.463], ["C", 0.6667, 0.6667, 0.463], ["C", 0.8333, 0.0, 0.463], ["C", 0.6667, 0.1667, 0.463], ["C", 0.8333, 0.5, 0.463], ["C", 0.0, 0.8333, 0.463], ["C", 0.0, 0.3333, 0.463], ["Si", 0.1667, 0.6667, 0.4228], ["Si", 0.3333, 0.0, 0.4228], ["Si", 0.1667, 0.1667, 0.4228], ["Si", 0.3333, 0.5, 0.4228], ["Si", 0.5, 0.8333, 0.4228], ["Si", 0.5, 0.3333, 0.4228], ["Si", 0.6667, 0.6667, 0.4228], ["Si", 0.8333, 0.0, 0.4228], ["Si", 0.6667, 0.1667, 0.4228], ["Si", 0.8333, 0.5, 0.4228], ["Si", 0.0, 0.8333, 0.4228], ["Si", 0.0, 0.3333, 0.4228], ["C", 1.0, 0.5, 0.4095], ["C", 0.1667, 0.8333, 0.4095], ["C", 0.0, 0.0, 0.4095], ["C", 0.1667, 0.3333, 0.4095], ["C", 0.3333, 0.6667, 0.4095], ["C", 0.3333, 0.1667, 0.4095], ["C", 0.5, 0.5, 0.4095], ["C", 0.6667, 0.8333, 0.4095], ["C", 0.5, 1.0, 0.4095], ["C", 0.6667, 0.3333, 0.4095], ["C", 0.8333, 0.6667, 0.4095], ["C", 0.8333, 0.1667, 0.4095], ["Si", 1.0, 0.5, 0.3691], ["Si", 0.1667, 0.8333, 0.3691], ["Si", 0.0, 0.0, 0.3691], ["Si", 0.1667, 0.3333, 0.3691], ["Si", 0.3333, 0.6667, 0.3691], ["Si", 0.3333, 0.1667, 0.3691], ["Si", 0.5, 0.5, 0.3691], ["Si", 0.6667, 0.8333, 0.3691], ["Si", 0.5, 1.0, 0.3691], ["Si", 0.6667, 0.3333, 0.3691], ["Si", 0.8333, 0.6667, 0.3691], ["Si", 0.8333, 0.1667, 0.3691], ["C", 0.1667, 0.6667, 0.3557], ["C", 0.3333, 0.0, 0.3557], ["C", 0.1667, 0.1667, 0.3557], ["C", 0.3333, 0.5, 0.3557], ["C", 0.5, 0.8333, 0.3557], ["C", 0.5, 0.3333, 0.3557], ["C", 0.6667, 0.6667, 0.3557], ["C", 0.8333, 0.0, 0.3557], ["C", 0.6667, 0.1667, 0.3557], ["C", 0.8333, 0.5, 0.3557], ["C", 0.0, 0.8333, 0.3557], ["C", 0.0, 0.3333, 0.3557], ["H", 0.1667, 0.6667, 0.3329], ["H", 0.3333, 0.0, 0.3329], ["H", 0.1667, 0.1667, 0.3329], ["H", 0.3333, 0.5, 0.3329], ["H", 0.5, 0.8333, 0.3329], ["H", 0.5, 0.3333, 0.3329], ["H", 0.6667, 0.6667, 0.3329], ["H", 0.8333, 0.0, 0.3329], ["H", 0.6667, 0.1667, 0.3329], ["H", 0.8333, 0.5, 0.3329], ["H", 0.0, 0.8333, 0.3329], ["H", 0.0, 0.3333, 0.3329], ["Si", 0.9998, 0.5043, 0.9991], ["Si", 0.163, 0.8364, 0.9997], ["Si", 0.9966, 0.0033, 0.001], ["Si", 0.1684, 0.3358, 0.002], ["Si", 0.3343, 0.6698, 0.9996], ["Si", 0.3299, 0.1649, 0.9989], ["Si", 0.497, 0.5002, 0.0015], ["Si", 0.6677, 0.8343, 0.999], ["Si", 0.5012, 0.0016, 0.9987], ["Si", 0.6663, 0.3317, 0.9989], ["Si", 0.8302, 0.665, 0.0018], ["Si", 0.8311, 0.1685, 0.9999], ["C", 0.1668, 0.6708, 0.0125], ["C", 0.3321, 0.9995, 0.0124], ["C", 0.166, 0.1674, 0.0141], ["C", 0.3336, 0.503, 0.0146], ["C", 0.5013, 0.8352, 0.0125], ["C", 0.4981, 0.3325, 0.0121], ["C", 0.6649, 0.6664, 0.0138], ["C", 0.8307, 0.0017, 0.0133], ["C", 0.6656, 0.1672, 0.0138], ["C", 0.8318, 0.4994, 0.0134], ["C", 0.9969, 0.8343, 0.0136], ["C", 0.9995, 0.3362, 0.0127], ["Si", 0.1669, 0.6677, 0.0533], ["Si", 0.3332, 0.9997, 0.0531], ["Si", 0.1668, 0.1667, 0.0539], ["Si", 0.3336, 0.5008, 0.0542], ["Si", 0.5005, 0.834, 0.0531], ["Si", 0.4996, 0.3327, 0.0532], ["Si", 0.6663, 0.6667, 0.054], ["Si", 0.8324, 0.0003, 0.0536], ["Si", 0.6664, 0.1666, 0.0535], ["Si", 0.833, 0.4994, 0.0536], ["Si", 0.9997, 0.8335, 0.0539], ["Si", 0.9995, 0.3339, 0.0534], ["C", 0.1667, 0.5, 0.0669], ["C", 0.3333, 0.8333, 0.0669], ["C", 0.1667, 1.0, 0.0669], ["C", 0.3333, 0.3333, 0.0669], ["C", 0.5, 0.6667, 0.0669], ["C", 0.5, 0.1667, 0.0669], ["C", 0.6667, 0.5, 0.0669], ["C", 0.8333, 0.8333, 0.0669], ["C", 0.6667, 1.0, 0.0669], ["C", 0.8333, 0.3333, 0.0669], ["C", 0.0, 0.6667, 0.0669], ["C", 0.0, 0.1667, 0.0669], ["Si", 0.1667, 0.5, 0.1072], ["Si", 0.3333, 0.8333, 0.1072], ["Si", 0.1667, 1.0, 0.1072], ["Si", 0.3333, 0.3333, 0.1072], ["Si", 0.5, 0.6667, 0.1072], ["Si", 0.5, 0.1667, 0.1072], ["Si", 0.6667, 0.5, 0.1072], ["Si", 0.8333, 0.8333, 0.1072], ["Si", 0.6667, 1.0, 0.1072], ["Si", 0.8333, 0.3333, 0.1072], ["Si", 0.0, 0.6667, 0.1072], ["Si", 0.0, 0.1667, 0.1072], ["C", 0.1667, 0.6667, 0.1207], ["C", 0.3333, 0.0, 0.1207], ["C", 0.1667, 0.1667, 0.1207], ["C", 0.3333, 0.5, 0.1207], ["C", 0.5, 0.8333, 0.1207], ["C", 0.5, 0.3333, 0.1207], ["C", 0.6667, 0.6667, 0.1207], ["C", 0.8333, 0.0, 0.1207], ["C", 0.6667, 0.1667, 0.1207], ["C", 0.8333, 0.5, 0.1207], ["C", 0.0, 0.8333, 0.1207], ["C", 0.0, 0.3333, 0.1207], ["Si", 0.1667, 0.6667, 0.1609], ["Si", 0.3333, 0.0, 0.1609], ["Si", 0.1667, 0.1667, 0.1609], ["Si", 0.3333, 0.5, 0.1609], ["Si", 0.5, 0.8333, 0.1609], ["Si", 0.5, 0.3333, 0.1609], ["Si", 0.6667, 0.6667, 0.1609], ["Si", 0.8333, 0.0, 0.1609], ["Si", 0.6667, 0.1667, 0.1609], ["Si", 0.8333, 0.5, 0.1609], ["Si", 0.0, 0.8333, 0.1609], ["Si", 0.0, 0.3333, 0.1609], ["C", 1.0, 0.5, 0.1742], ["C", 0.1667, 0.8333, 0.1742], ["C", 0.0, 0.0, 0.1742], ["C", 0.1667, 0.3333, 0.1742], ["C", 0.3333, 0.6667, 0.1742], ["C", 0.3333, 0.1667, 0.1742], ["C", 0.5, 0.5, 0.1742], ["C", 0.6667, 0.8333, 0.1742], ["C", 0.5, 1.0, 0.1742], ["C", 0.6667, 0.3333, 0.1742], ["C", 0.8333, 0.6667, 0.1742], ["C", 0.8333, 0.1667, 0.1742], ["Si", 1.0, 0.5, 0.2145], ["Si", 0.1667, 0.8333, 0.2145], ["Si", 0.0, 0.0, 0.2145], ["Si", 0.1667, 0.3333, 0.2145], ["Si", 0.3333, 0.6667, 0.2145], ["Si", 0.3333, 0.1667, 0.2145], ["Si", 0.5, 0.5, 0.2145], ["Si", 0.6667, 0.8333, 0.2145], ["Si", 0.5, 1.0, 0.2145], ["Si", 0.6667, 0.3333, 0.2145], ["Si", 0.8333, 0.6667, 0.2145], ["Si", 0.8333, 0.1667, 0.2145], ["C", 0.1667, 0.6667, 0.2279], ["C", 0.3333, 0.0, 0.2279], ["C", 0.1667, 0.1667, 0.2279], ["C", 0.3333, 0.5, 0.2279], ["C", 0.5, 0.8333, 0.2279], ["C", 0.5, 0.3333, 0.2279], ["C", 0.6667, 0.6667, 0.2279], ["C", 0.8333, 0.0, 0.2279], ["C", 0.6667, 0.1667, 0.2279], ["C", 0.8333, 0.5, 0.2279], ["C", 0.0, 0.8333, 0.2279], ["C", 0.0, 0.3333, 0.2279], ["H", 0.1667, 0.6667, 0.2507], ["H", 0.3333, 0.0, 0.2507], ["H", 0.1667, 0.1667, 0.2507], ["H", 0.3333, 0.5, 0.2507], ["H", 0.5, 0.8333, 0.2507], ["H", 0.5, 0.3333, 0.2507], ["H", 0.6667, 0.6667, 0.2507], ["H", 0.8333, 0.0, 0.2507], ["H", 0.6667, 0.1667, 0.2507], ["H", 0.8333, 0.5, 0.2507], ["H", 0.0, 0.8333, 0.2507], ["H", 0.0, 0.3333, 0.2507], ["O", 0.8246, 0.6644, 0.6192], ["Al", 0.5479, 0.1587, 0.6441], ["Ca", 0.4426, 0.9149, 0.8894], ["O", 0.2524, 0.8076, 0.7331], ["O", 0.8254, 0.1703, 0.9647], ["Ca", 0.8218, 0.1064, 0.764], ["Al", 0.8527, 0.0255, 0.6317], ["O", 0.0346, 0.9054, 0.8131], ["O", 0.6508, 0.6577, 0.9142], ["O", 0.0028, 0.0122, 0.9662], ["Al", 0.6061, 0.6071, 0.8162], ["Al", 0.8522, 0.5112, 0.8413], ["Ca", 0.1651, 0.8512, 0.7786], ["O", 0.4669, 0.4663, 0.8358], ["O", 0.6232, 0.8864, 0.7533], ["Al", 0.0968, 0.5048, 0.6942], ["Al", 0.1012, 0.8061, 0.7122], ["O", 0.4934, 0.0099, 0.6189], ["Al", 0.9842, 0.6642, 0.9483], ["O", 0.4951, 0.778, 0.698], ["Al", 0.1399, 0.0231, 0.8819], ["O", 0.2434, 0.5707, 0.6687], ["O", 0.3826, 0.6469, 0.7701], ["O", 0.1687, 0.8276, 0.6187], ["O", 0.7196, 0.0575, 0.8078], ["O", 0.0239, 0.5068, 0.6204], ["O", 0.1879, 0.363, 0.6194], ["O", 0.8111, 0.4083, 0.7565], ["O", 0.6513, 0.3195, 0.6222], ["O", 0.7177, 0.4252, 0.7017], ["Al", 0.1504, 0.0129, 0.9488], ["Ca", 0.0212, 0.2167, 0.9357], ["O", 0.3186, 0.1606, 0.6165], ["O", 0.984, 0.3387, 0.8996], ["O", 0.7736, 0.629, 0.8308], ["O", 0.7708, 0.3635, 0.8634], ["O", 0.4955, 0.515, 0.9653], ["Al", 0.2802, 0.3425, 0.8404], ["O", 0.5981, 0.773, 0.8148], ["Al", 0.6643, 0.6577, 0.95], ["Al", 0.7523, 0.2251, 0.8279], ["O", 0.0244, 0.3285, 0.7723], ["O", 0.8224, 0.8829, 0.7182], ["O", 0.2241, 0.1597, 0.855], ["Al", 0.8098, 0.1697, 0.6835], ["O", 0.2276, 0.9224, 0.8843], ["Ca", 0.4847, 0.9818, 0.7306], ["O", 0.1034, 0.6177, 0.7752], ["O", 0.9839, 0.7869, 0.7434], ["O", 0.3159, 0.0688, 0.8036], ["Al", 0.377, 0.575, 0.6977], ["Al", 0.4575, 0.0334, 0.8133], ["O", 0.0001, 0.5263, 0.9647], ["Al", 0.5216, 0.8204, 0.7853], ["Ca", 0.7663, 0.5882, 0.7374], ["Al", 0.6674, 0.1668, 0.949], ["O", 0.5898, 0.544, 0.7806], ["O", 0.3356, 0.6572, 0.9652], ["Al", 0.6288, 0.7957, 0.7228], ["O", 0.6696, 0.3193, 0.9645], ["Al", 0.9569, 0.4446, 0.7794], ["O", 0.9521, 0.3488, 0.6798], ["O", 0.3093, 0.1454, 0.9646], ["Al", 0.7089, 0.3014, 0.727], ["Ca", 0.4893, 0.8442, 0.651], ["O", 0.9599, 0.9072, 0.8687], ["Al", 0.163, 0.476, 0.8908], ["Al", 0.1063, 0.7324, 0.8861], ["Al", 0.8047, 0.2516, 0.886], ["Ca", 0.7957, 0.8806, 0.9012], ["Al", 0.4471, 0.5305, 0.7589], ["O", 0.523, 0.5366, 0.618], ["O", 0.1722, 0.0106, 0.7174], ["O", 0.3388, 0.6692, 0.6174], ["Ca", 0.8619, 0.5288, 0.6621], ["O", 0.9836, 0.6943, 0.9133], ["O", 0.0264, 0.0873, 0.7597], ["O", 0.6883, 0.8506, 0.6187], ["O", 0.1333, 0.8395, 0.9635], ["Ca", 0.1791, 0.985, 0.6479], ["O", 0.8838, 0.4099, 0.8145], ["Al", 0.1764, 0.0797, 0.82], ["O", 0.4236, 0.9124, 0.7845], ["O", 0.2215, 0.6626, 0.8903], ["Ca", 0.3777, 0.2388, 0.7103], ["O", 0.7012, 0.7228, 0.6673], ["O", 0.8376, 0.164, 0.6173], ["O", 0.5445, 0.6067, 0.7274], ["O", 0.6776, 0.1464, 0.9124], ["O", 0.1912, 0.2463, 0.8081], ["O", 0.4152, 0.1574, 0.6669], ["O", 0.8637, 0.0336, 0.6692], ["O", 0.5168, 0.0141, 0.9642], ["Ca", 0.4787, 0.592, 0.8809], ["Ca", 0.3823, 0.3439, 0.6453], ["Al", 0.2367, 0.6495, 0.7502], ["O", 0.7745, 0.127, 0.8578], ["Al", 0.6461, 0.9424, 0.841], ["O", 0.2269, 0.4407, 0.8597], ["O", 0.3683, 0.4166, 0.6872], ["O", 0.6454, 0.0983, 0.6652], ["O", 0.8238, 0.6586, 0.9654], ["O", 0.2235, 0.5314, 0.7222], ["Al", 0.3285, 0.5045, 0.9505], ["Al", 0.1859, 0.5182, 0.6335], ["Al", 0.6817, 0.6835, 0.6319], ["O", 0.0057, 0.6749, 0.8529], ["O", 0.5941, 0.2159, 0.8144], ["O", 0.32, 0.3463, 0.7565], ["O", 0.1085, 0.0651, 0.9161], ["O", 0.5278, 0.2051, 0.7403], ["O", 0.2883, 0.468, 0.9152], ["O", 0.6798, 0.8177, 0.9646], ["Al", 0.1455, 0.2642, 0.7722], ["O", 0.0397, 0.6297, 0.6974], ["O", 0.4783, 0.9475, 0.8428], ["Ca", 0.4949, 0.2901, 0.7827], ["O", 0.9936, 0.003, 0.6186], ["Al", 0.8564, 0.8675, 0.6816], ["Al", 0.0067, 0.9593, 0.7352], ["Al", 0.9388, 0.7917, 0.8409], ["O", 0.9987, 0.8341, 0.6804], ["O", 0.1862, 0.3495, 0.9673], ["O", 0.6128, 0.8368, 0.873], ["O", 0.7506, 0.1599, 0.7197]]}, "structure_after_r2scan": {"lattice_angstrom": [[9.228, 5.328, 0.0], [-9.228, 5.328, 0.0], [0.0, 0.0, 46.953]], "sites_fractional": [["Si", 0.0044, 0.5011, 0.5852], ["Si", 0.1693, 0.8314, 0.5849], ["Si", 0.0027, 0.9997, 0.583], ["Si", 0.17, 0.3349, 0.5837], ["Si", 0.3353, 0.6682, 0.5824], ["Si", 0.3293, 0.1625, 0.5828], ["Si", 0.5022, 0.504, 0.5824], ["Si", 0.6699, 0.8379, 0.5812], ["Si", 0.4979, 0.0021, 0.5838], ["Si", 0.663, 0.3295, 0.5867], ["Si", 0.8376, 0.6667, 0.584], ["Si", 0.8351, 0.1699, 0.5829], ["C", 0.1676, 0.6658, 0.57], ["C", 0.3331, 0.9987, 0.5696], ["C", 0.1655, 0.1674, 0.5699], ["C", 0.3356, 0.5013, 0.5695], ["C", 0.502, 0.8362, 0.5705], ["C", 0.5005, 0.3343, 0.5713], ["C", 0.6708, 0.67, 0.57], ["C", 0.836, 0.0023, 0.5696], ["C", 0.6667, 0.1681, 0.5709], ["C", 0.8335, 0.4971, 0.5726], ["C", 0.002, 0.8328, 0.5707], ["C", 0.0026, 0.3352, 0.5706], ["Si", 0.1664, 0.6663, 0.5302], ["Si", 0.333, 0.9993, 0.53], ["Si", 0.1661, 0.1668, 0.5299], ["Si", 0.3332, 0.4996, 0.5297], ["Si", 0.5, 0.834, 0.5299], ["Si", 0.5003, 0.3332, 0.5305], ["Si", 0.6676, 0.6673, 0.5297], ["Si", 0.834, 0.0005, 0.5296], ["Si", 0.6663, 0.1674, 0.5304], ["Si", 0.8334, 0.4988, 0.531], ["Si", 0.0006, 0.8332, 0.5303], ["Si", 0.0007, 0.334, 0.5303], ["C", 0.1667, 0.5, 0.5167], ["C", 0.3333, 0.8333, 0.5167], ["C", 0.1667, 1.0, 0.5167], ["C", 0.3333, 0.3333, 0.5167], ["C", 0.5, 0.6667, 0.5167], ["C", 0.5, 0.1667, 0.5167], ["C", 0.6667, 0.5, 0.5167], ["C", 0.8333, 0.8333, 0.5167], ["C", 0.6667, 1.0, 0.5167], ["C", 0.8333, 0.3333, 0.5167], ["C", 0.0, 0.6667, 0.5167], ["C", 0.0, 0.1667, 0.5167], ["Si", 0.1667, 0.5, 0.4764], ["Si", 0.3333, 0.8333, 0.4764], ["Si", 0.1667, 1.0, 0.4764], ["Si", 0.3333, 0.3333, 0.4764], ["Si", 0.5, 0.6667, 0.4764], ["Si", 0.5, 0.1667, 0.4764], ["Si", 0.6667, 0.5, 0.4764], ["Si", 0.8333, 0.8333, 0.4764], ["Si", 0.6667, 1.0, 0.4764], ["Si", 0.8333, 0.3333, 0.4764], ["Si", 0.0, 0.6667, 0.4764], ["Si", 0.0, 0.1667, 0.4764], ["C", 0.1667, 0.6667, 0.463], ["C", 0.3333, 0.0, 0.463], ["C", 0.1667, 0.1667, 0.463], ["C", 0.3333, 0.5, 0.463], ["C", 0.5, 0.8333, 0.463], ["C", 0.5, 0.3333, 0.463], ["C", 0.6667, 0.6667, 0.463], ["C", 0.8333, 0.0, 0.463], ["C", 0.6667, 0.1667, 0.463], ["C", 0.8333, 0.5, 0.463], ["C", 0.0, 0.8333, 0.463], ["C", 0.0, 0.3333, 0.463], ["Si", 0.1667, 0.6667, 0.4228], ["Si", 0.3333, 0.0, 0.4228], ["Si", 0.1667, 0.1667, 0.4228], ["Si", 0.3333, 0.5, 0.4228], ["Si", 0.5, 0.8333, 0.4228], ["Si", 0.5, 0.3333, 0.4228], ["Si", 0.6667, 0.6667, 0.4228], ["Si", 0.8333, 0.0, 0.4228], ["Si", 0.6667, 0.1667, 0.4228], ["Si", 0.8333, 0.5, 0.4228], ["Si", 0.0, 0.8333, 0.4228], ["Si", 0.0, 0.3333, 0.4228], ["C", 1.0, 0.5, 0.4095], ["C", 0.1667, 0.8333, 0.4095], ["C", 0.0, 0.0, 0.4095], ["C", 0.1667, 0.3333, 0.4095], ["C", 0.3333, 0.6667, 0.4095], ["C", 0.3333, 0.1667, 0.4095], ["C", 0.5, 0.5, 0.4095], ["C", 0.6667, 0.8333, 0.4095], ["C", 0.5, 1.0, 0.4095], ["C", 0.6667, 0.3333, 0.4095], ["C", 0.8333, 0.6667, 0.4095], ["C", 0.8333, 0.1667, 0.4095], ["Si", 1.0, 0.5, 0.3691], ["Si", 0.1667, 0.8333, 0.3691], ["Si", 0.0, 0.0, 0.3691], ["Si", 0.1667, 0.3333, 0.3691], ["Si", 0.3333, 0.6667, 0.3691], ["Si", 0.3333, 0.1667, 0.3691], ["Si", 0.5, 0.5, 0.3691], ["Si", 0.6667, 0.8333, 0.3691], ["Si", 0.5, 1.0, 0.3691], ["Si", 0.6667, 0.3333, 0.3691], ["Si", 0.8333, 0.6667, 0.3691], ["Si", 0.8333, 0.1667, 0.3691], ["C", 0.1667, 0.6667, 0.3557], ["C", 0.3333, 0.0, 0.3557], ["C", 0.1667, 0.1667, 0.3557], ["C", 0.3333, 0.5, 0.3557], ["C", 0.5, 0.8333, 0.3557], ["C", 0.5, 0.3333, 0.3557], ["C", 0.6667, 0.6667, 0.3557], ["C", 0.8333, 0.0, 0.3557], ["C", 0.6667, 0.1667, 0.3557], ["C", 0.8333, 0.5, 0.3557], ["C", 0.0, 0.8333, 0.3557], ["C", 0.0, 0.3333, 0.3557], ["H", 0.1667, 0.6667, 0.3329], ["H", 0.3333, 0.0, 0.3329], ["H", 0.1667, 0.1667, 0.3329], ["H", 0.3333, 0.5, 0.3329], ["H", 0.5, 0.8333, 0.3329], ["H", 0.5, 0.3333, 0.3329], ["H", 0.6667, 0.6667, 0.3329], ["H", 0.8333, 0.0, 0.3329], ["H", 0.6667, 0.1667, 0.3329], ["H", 0.8333, 0.5, 0.3329], ["H", 0.0, 0.8333, 0.3329], ["H", 0.0, 0.3333, 0.3329], ["Si", 0.9989, 0.5017, 0.9994], ["Si", 0.1625, 0.8337, 0.9998], ["Si", 0.9965, 0.0014, 0.0011], ["Si", 0.1674, 0.3336, 0.002], ["Si", 0.3332, 0.6673, 0.9995], ["Si", 0.3291, 0.1628, 0.9989], ["Si", 0.4965, 0.4981, 0.0015], ["Si", 0.6669, 0.8323, 0.999], ["Si", 0.5003, 0.9992, 0.9989], ["Si", 0.6657, 0.3296, 0.9987], ["Si", 0.83, 0.6633, 0.0018], ["Si", 0.8306, 0.1662, 0.0002], ["C", 0.1663, 0.6686, 0.0126], ["C", 0.3315, 0.9977, 0.0124], ["C", 0.1656, 0.166, 0.0141], ["C", 0.3329, 0.5009, 0.0145], ["C", 0.5003, 0.8329, 0.0124], ["C", 0.4977, 0.3308, 0.0119], ["C", 0.6645, 0.6646, 0.0137], ["C", 0.8304, 0.9996, 0.0133], ["C", 0.665, 0.1654, 0.0139], ["C", 0.8309, 0.4976, 0.0134], ["C", 0.9966, 0.8326, 0.0136], ["C", 0.9989, 0.3341, 0.0128], ["Si", 0.1669, 0.6675, 0.0532], ["Si", 0.333, 0.9992, 0.0531], ["Si", 0.1667, 0.1665, 0.0539], ["Si", 0.3335, 0.5004, 0.0541], ["Si", 0.5003, 0.8335, 0.053], ["Si", 0.4994, 0.3323, 0.0531], ["Si", 0.6661, 0.6663, 0.0539], ["Si", 0.8323, 0.9999, 0.0535], ["Si", 0.6663, 0.1663, 0.0535], ["Si", 0.8326, 0.4989, 0.0535], ["Si", 0.9996, 0.8331, 0.0538], ["Si", 0.9994, 0.3335, 0.0534], ["C", 0.1667, 0.5, 0.0669], ["C", 0.3333, 0.8333, 0.0669], ["C", 0.1667, 1.0, 0.0669], ["C", 0.3333, 0.3333, 0.0669], ["C", 0.5, 0.6667, 0.0669], ["C", 0.5, 0.1667, 0.0669], ["C", 0.6667, 0.5, 0.0669], ["C", 0.8333, 0.8333, 0.0669], ["C", 0.6667, 1.0, 0.0669], ["C", 0.8333, 0.3333, 0.0669], ["C", 0.0, 0.6667, 0.0669], ["C", 0.0, 0.1667, 0.0669], ["Si", 0.1667, 0.5, 0.1072], ["Si", 0.3333, 0.8333, 0.1072], ["Si", 0.1667, 1.0, 0.1072], ["Si", 0.3333, 0.3333, 0.1072], ["Si", 0.5, 0.6667, 0.1072], ["Si", 0.5, 0.1667, 0.1072], ["Si", 0.6667, 0.5, 0.1072], ["Si", 0.8333, 0.8333, 0.1072], ["Si", 0.6667, 1.0, 0.1072], ["Si", 0.8333, 0.3333, 0.1072], ["Si", 0.0, 0.6667, 0.1072], ["Si", 0.0, 0.1667, 0.1072], ["C", 0.1667, 0.6667, 0.1207], ["C", 0.3333, 0.0, 0.1207], ["C", 0.1667, 0.1667, 0.1207], ["C", 0.3333, 0.5, 0.1207], ["C", 0.5, 0.8333, 0.1207], ["C", 0.5, 0.3333, 0.1207], ["C", 0.6667, 0.6667, 0.1207], ["C", 0.8333, 0.0, 0.1207], ["C", 0.6667, 0.1667, 0.1207], ["C", 0.8333, 0.5, 0.1207], ["C", 0.0, 0.8333, 0.1207], ["C", 0.0, 0.3333, 0.1207], ["Si", 0.1667, 0.6667, 0.1609], ["Si", 0.3333, 0.0, 0.1609], ["Si", 0.1667, 0.1667, 0.1609], ["Si", 0.3333, 0.5, 0.1609], ["Si", 0.5, 0.8333, 0.1609], ["Si", 0.5, 0.3333, 0.1609], ["Si", 0.6667, 0.6667, 0.1609], ["Si", 0.8333, 0.0, 0.1609], ["Si", 0.6667, 0.1667, 0.1609], ["Si", 0.8333, 0.5, 0.1609], ["Si", 0.0, 0.8333, 0.1609], ["Si", 0.0, 0.3333, 0.1609], ["C", 1.0, 0.5, 0.1742], ["C", 0.1667, 0.8333, 0.1742], ["C", 0.0, 0.0, 0.1742], ["C", 0.1667, 0.3333, 0.1742], ["C", 0.3333, 0.6667, 0.1742], ["C", 0.3333, 0.1667, 0.1742], ["C", 0.5, 0.5, 0.1742], ["C", 0.6667, 0.8333, 0.1742], ["C", 0.5, 1.0, 0.1742], ["C", 0.6667, 0.3333, 0.1742], ["C", 0.8333, 0.6667, 0.1742], ["C", 0.8333, 0.1667, 0.1742], ["Si", 1.0, 0.5, 0.2145], ["Si", 0.1667, 0.8333, 0.2145], ["Si", 0.0, 0.0, 0.2145], ["Si", 0.1667, 0.3333, 0.2145], ["Si", 0.3333, 0.6667, 0.2145], ["Si", 0.3333, 0.1667, 0.2145], ["Si", 0.5, 0.5, 0.2145], ["Si", 0.6667, 0.8333, 0.2145], ["Si", 0.5, 1.0, 0.2145], ["Si", 0.6667, 0.3333, 0.2145], ["Si", 0.8333, 0.6667, 0.2145], ["Si", 0.8333, 0.1667, 0.2145], ["C", 0.1667, 0.6667, 0.2279], ["C", 0.3333, 0.0, 0.2279], ["C", 0.1667, 0.1667, 0.2279], ["C", 0.3333, 0.5, 0.2279], ["C", 0.5, 0.8333, 0.2279], ["C", 0.5, 0.3333, 0.2279], ["C", 0.6667, 0.6667, 0.2279], ["C", 0.8333, 0.0, 0.2279], ["C", 0.6667, 0.1667, 0.2279], ["C", 0.8333, 0.5, 0.2279], ["C", 0.0, 0.8333, 0.2279], ["C", 0.0, 0.3333, 0.2279], ["H", 0.1667, 0.6667, 0.2507], ["H", 0.3333, 0.0, 0.2507], ["H", 0.1667, 0.1667, 0.2507], ["H", 0.3333, 0.5, 0.2507], ["H", 0.5, 0.8333, 0.2507], ["H", 0.5, 0.3333, 0.2507], ["H", 0.6667, 0.6667, 0.2507], ["H", 0.8333, 0.0, 0.2507], ["H", 0.6667, 0.1667, 0.2507], ["H", 0.8333, 0.5, 0.2507], ["H", 0.0, 0.8333, 0.2507], ["H", 0.0, 0.3333, 0.2507], ["O", 0.8215, 0.6604, 0.6191], ["Al", 0.5485, 0.1493, 0.644], ["Ca", 0.4304, 0.8879, 0.8879], ["O", 0.2466, 0.7892, 0.7327], ["O", 0.8246, 0.1667, 0.965], ["Ca", 0.8172, 0.0836, 0.7643], ["Al", 0.8493, 0.0186, 0.6315], ["O", 0.0287, 0.8837, 0.8127], ["O", 0.6518, 0.6538, 0.9144], ["O", 0.0038, 0.01, 0.9662], ["Al", 0.5999, 0.586, 0.8153], ["Al", 0.8462, 0.4906, 0.8405], ["Ca", 0.1574, 0.8282, 0.778], ["O", 0.4626, 0.4443, 0.8349], ["O", 0.6184, 0.8649, 0.7532], ["Al", 0.0943, 0.4836, 0.6935], ["Al", 0.0941, 0.7836, 0.7112], ["O", 0.4936, 0.003, 0.6186], ["Al", 0.9818, 0.658, 0.9485], ["O", 0.4896, 0.7621, 0.698], ["Al", 0.1341, 0.0041, 0.8816], ["O", 0.2422, 0.5545, 0.6683], ["O", 0.3746, 0.6241, 0.7693], ["O", 0.1672, 0.8229, 0.6188], ["O", 0.7194, 0.0408, 0.8082], ["O", 0.0232, 0.5012, 0.6204], ["O", 0.1873, 0.3564, 0.6188], ["O", 0.8037, 0.3865, 0.7563], ["O", 0.6463, 0.3121, 0.6222], ["O", 0.7199, 0.4104, 0.7012], ["Al", 0.1501, 0.0074, 0.949], ["Ca", 0.0177, 0.2053, 0.9367], ["O", 0.3131, 0.151, 0.6165], ["O", 0.9826, 0.3223, 0.8989], ["O", 0.7671, 0.6084, 0.83], ["O", 0.7651, 0.3413, 0.8624], ["O", 0.4952, 0.5127, 0.9653], ["Al", 0.276, 0.3208, 0.8398], ["O", 0.5919, 0.7518, 0.8136], ["Al", 0.6644, 0.6559, 0.9503], ["Al", 0.7463, 0.2053, 0.8285], ["O", 0.019, 0.3063, 0.7715], ["O", 0.8167, 0.8631, 0.7175], ["O", 0.2187, 0.1382, 0.8542], ["Al", 0.8053, 0.1503, 0.6838], ["O", 0.2203, 0.9018, 0.883], ["Ca", 0.4801, 0.9621, 0.7306], ["O", 0.0962, 0.5954, 0.7741], ["O", 0.979, 0.7667, 0.7425], ["O", 0.3093, 0.0469, 0.8025], ["Al", 0.3749, 0.558, 0.697], ["Al", 0.4508, 0.0119, 0.8125], ["O", 0.9988, 0.522, 0.965], ["Al", 0.512, 0.7949, 0.7844], ["Ca", 0.7604, 0.5673, 0.7371], ["Al", 0.666, 0.1614, 0.9493], ["O", 0.5831, 0.5225, 0.7797], ["O", 0.3331, 0.6524, 0.9651], ["Al", 0.6234, 0.777, 0.7224], ["O", 0.6684, 0.315, 0.9643], ["Al", 0.951, 0.4221, 0.7787], ["O", 0.9535, 0.3238, 0.6806], ["O", 0.3076, 0.1421, 0.9646], ["Al", 0.704, 0.2823, 0.7263], ["Ca", 0.4826, 0.8346, 0.6507], ["O", 0.9536, 0.8884, 0.8683], ["Al", 0.1621, 0.4597, 0.8904], ["Al", 0.0988, 0.7125, 0.8856], ["Al", 0.8015, 0.2342, 0.8861], ["Ca", 0.7878, 0.8746, 0.8995], ["Al", 0.4403, 0.5087, 0.758], ["O", 0.5186, 0.5296, 0.6176], ["O", 0.1608, 0.9869, 0.7144], ["O", 0.3362, 0.6632, 0.6173], ["Ca", 0.866, 0.5321, 0.6613], ["O", 0.9798, 0.6775, 0.9131], ["O", 0.0242, 0.0657, 0.7589], ["O", 0.6859, 0.8445, 0.6185], ["O", 0.1316, 0.8343, 0.9633], ["Ca", 0.1729, 0.9762, 0.6481], ["O", 0.8789, 0.3895, 0.8139], ["Al", 0.1703, 0.0582, 0.8193], ["O", 0.4189, 0.8916, 0.7835], ["O", 0.2155, 0.6444, 0.8888], ["Ca", 0.3682, 0.2168, 0.7095], ["O", 0.6873, 0.7045, 0.667], ["O", 0.8366, 0.1587, 0.6175], ["O", 0.539, 0.588, 0.7268], ["O", 0.6772, 0.1352, 0.913], ["O", 0.1866, 0.2256, 0.8074], ["O", 0.4126, 0.1422, 0.6666], ["O", 0.8568, 0.0142, 0.669], ["O", 0.5152, 0.0105, 0.9645], ["Ca", 0.4788, 0.5681, 0.8811], ["Ca", 0.3847, 0.3352, 0.6446], ["Al", 0.2304, 0.6293, 0.7493], ["O", 0.7664, 0.1042, 0.8586], ["Al", 0.6396, 0.9216, 0.8402], ["O", 0.227, 0.4193, 0.8601], ["O", 0.3644, 0.3983, 0.6869], ["O", 0.6427, 0.0848, 0.6652], ["O", 0.8232, 0.6561, 0.9654], ["O", 0.2209, 0.5126, 0.7215], ["Al", 0.3272, 0.5, 0.9507], ["Al", 0.1849, 0.5099, 0.633], ["Al", 0.6758, 0.6758, 0.6312], ["O", 0.9972, 0.6539, 0.8526], ["O", 0.5882, 0.1937, 0.8139], ["O", 0.3147, 0.3245, 0.7557], ["O", 0.1076, 0.052, 0.9156], ["O", 0.5218, 0.1864, 0.7392], ["O", 0.2903, 0.462, 0.9153], ["O", 0.6782, 0.8149, 0.9646], ["Al", 0.1408, 0.243, 0.7716], ["O", 0.0403, 0.6107, 0.6965], ["O", 0.4713, 0.9252, 0.8416], ["Ca", 0.4915, 0.269, 0.7819], ["O", 0.9912, 0.9981, 0.6185], ["Al", 0.8468, 0.8459, 0.6807], ["Al", 0.0005, 0.938, 0.7341], ["Al", 0.9317, 0.7715, 0.8406], ["O", 0.982, 0.8017, 0.679], ["O", 0.1844, 0.3458, 0.9672], ["O", 0.6035, 0.8117, 0.8713], ["O", 0.7433, 0.1383, 0.7198]]}, "definitions": "The barrier for holes is the channel's valence edge less the insulator's, and that for electrons is the insulator's conduction edge less the channel's. By our own rule, the glass's valence edge passes over one filled level for every 20 anions, which in oxides usually puts it 0.2 to 0.7 eV under the highest, and with nitrogen can put it further. Its conduction edge passes over up to as many empty levels that are spread over fewer than ten atoms.", "run_times": ["r²SCAN and HSE06 on the channel's crystal (8 atoms): 8 s on 16 vCPUs (Intel Xeon).", "melt, quench and vibrations of the glass with PET-MAD, 6 runs (120 atoms): 1,281 to 2,503 s each on 4 vCPUs (AMD EPYC, Intel Xeon).", "r²SCAN relaxation of the glass in the DFT code, 6 runs (120 atoms): 113 to 518 s each on 16 vCPUs (AMD EPYC, Intel Xeon).", "levels of the glass in the DFT code, once with HSE06 and twice with dielectric-dependent PBE0, 6 runs (120 atoms): 210 to 281 s each on 16 vCPUs (AMD EPYC).", "melt and quench of the insulator on the channel with PET-MAD, 10 runs (293 atoms): 1,197 to 1,893 s each on 16 vCPUs (AMD EPYC).", "r²SCAN relaxation of the stack in the DFT code, 10 runs (389 atoms): 230 to 676 s each on 16 vCPUs (Intel Xeon)."]}